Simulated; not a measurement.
{"formula": "YRuIr2B", "space_group": "P4/mmm", "property": "relaxed structure and formation energy", "method": {"name": "r²SCAN", "program": "our DFT code", "known_error": "On alloys and other crystals with few anions or none in our tests, it missed measured formation enthalpies by 0.05 eV per atom and volumes by 1.5% on average. Its competing phases and elements may have used any of our builds. Put on one zero, their energies agreed within 0.13 meV per atom in nine of ten, but about one magnetic run in fifty ended in another state."}, "notes": ["A learned potential took the relaxation's first steps, and DFT finished it. No distortion of lower symmetry was looked for, except any that an order of spins or orbitals brings, so the crystal may be unstable against one.", "The values with spin–orbit coupling rest on a further run, with no atom moved. All the others leave it out. In our tests on six compounds, our DFT code and VASP differed by 0.01 eV per atom on average in the coupling's effect on the formation energy.", "The hull is built from a list of measured and predicted phases of these elements, in the same method. Most of those were relaxed by a learned potential and then loosely by DFT, which in a few left the potential's cell as it was.", "In our tests the cohesive energies of 22 transition metals missed by 0.4 eV per atom on average, and a compound carries its elements' errors in proportion.", "The states at the Fermi level are averaged over about 0.1 eV.", "The formation energy is relative to hcp Y (ferromagnetic in r²SCAN, unlike the real metal; the moments lower that metal by about 40 meV per Y atom), hcp Ru, fcc Ir and α-rhombohedral B.", "Our list of phases has no other structure of this formula, so none was compared."], "values": {"formation_energy_eV_per_atom": -0.63, "energy_above_hull_meV_per_atom": 67, "cohesive_energy_eV_per_atom": 6.8, "band_gap_eV": 0.0, "states_at_fermi_level_per_eV_per_atom": 0.32, "unenhanced_sommerfeld_coefficient_mJ_per_K2_per_mol_of_atoms": 0.75, "density_g_per_cm3": 13.25, "volume_Å3_per_atom": 14.67, "magnetic_order": "none", "formation_energy_with_spin_orbit_eV_per_atom": -0.609, "band_gap_with_spin_orbit_eV": 0.0, "states_at_fermi_level_with_spin_orbit_per_eV_per_atom": 0.32, "dimensions_of_bonding": 3, "is_polar": false, "nearest_neighbours_Å": {"Ir–B": 2.08, "Ru–B": 2.12, "Y–Ru": 2.94}, "neighbours": {"Y": "4 Ru at 2.94 Å and 8 Ir at 2.97 Å [cuboctahedron]", "Ru": "2 B at 2.12 Å (180° apart), 4 Y at 2.94 Å and 8 Ir at 2.97 Å", "Ir": "2 B at 2.08 Å (180° apart), 4 Ir at 2.94 Å, 4 Y at 2.97 Å and 4 Ru at 2.97 Å", "B": "4 Ir at 2.08 Å and 2 Ru at 2.12 Å [BIr₄Ru₂ octahedron]"}, "lowest_mixture_of_other_formulas": [{"formula": "YIr2", "space_group": "Fd-3m", "share_of_atoms": 0.3, "formation_energy_eV_per_atom": -0.872, "structure_is_from": "the Materials Project"}, {"formula": "Y2Ir5B4", "space_group": "Fmmm", "share_of_atoms": 0.275, "formation_energy_eV_per_atom": -0.825, "structure_is_from": "OQMD"}, {"formula": "Y2Ru2Ir3B4", "space_group": "Fmmm", "share_of_atoms": 0.275, "formation_energy_eV_per_atom": -0.759, "structure_is_from": "OQMD"}, {"formula": "Ru", "share_of_atoms": 0.15}], "energy_above_that_mixture_meV_per_atom": 67}, "structure": {"cell": {"a": 4.164, "c": 4.231}, "sites": [["Y", "1a", 0, 0, 0], ["Ru", "1c", 0.5, 0.5, 0], ["Ir", "2e", 0, 0.5, 0.5], ["B", "1d", 0.5, 0.5, 0.5]], "relaxed_in": "r²SCAN", "before_relaxation": {"source": "a calculated one from the Alexandria database", "space_group": "P4/mmm", "cell": {"a": 4.198, "c": 4.26}, "sites": [["Y", "1a", 0, 0, 0], ["Ru", "1c", 0.5, 0.5, 0], ["Ir", "2e", 0, 0.5, 0.5], ["B", "1d", 0.5, 0.5, 0.5]]}}, "notes_on_the_results": {"notes": ["No lower state came from starting with parallel or opposed spins."]}, "run_times": {"relaxation_and_ground_state": ["The learned potential PET-MAD, first guess at the structure, which DFT may not use (5 atoms): 13 s on 4 vCPUs (AMD EPYC).", "Our DFT code, r²SCAN single point, 10 runs: from 4 s (5 atoms, 128 k-points, spin-polarised) to 9 s (10 atoms, 216 k-points, spin-polarised, light settings) on 4 vCPUs, summing to 63 s.", "Our DFT code, r²SCAN relaxation (5 atoms, 490 k-points, 5 steps): 9 s on 4 vCPUs (Intel Xeon).", "Our DFT code, r²SCAN single point with band energies (5 atoms, 588 k-points, bands at 270 k-points): 15 s on 4 vCPUs (Intel Xeon).", "Our DFT code, r²SCAN single point with density of states (5 atoms, 250 k-points, 2,000-point k-mesh for the density of states): 8 s on 4 vCPUs (AMD EPYC).", "Our DFT code, r²SCAN+SOC single point with density of states (5 atoms, 250 k-points, 2,000-point k-mesh for the density of states): 10 s on 16 vCPUs (AMD EPYC).", "Together these used 9.9 vCPU-minutes."]}}